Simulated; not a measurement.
{"formula": "Mg2SeS", "space_group": "I-42d", "property": "Bader charges", "method": {"name": "r²SCAN, with Bader's analysis of the density", "program": "our DFT code", "known_error": "In our tests on over 100 crystals, our DFT code's and VASP's mean charges of an element differed by 0.01 e in the median, and by about 0.3 e at most, in perchlorates, where our DFT code's match a calculation with all the electrons."}, "notes": ["A Bader charge is not an oxidation state: in a salt it's usually smaller, and in an alloy it also counts how the atoms share the space.", "Our own script averages the atoms' charges, and gives any maximum of the density on a bond between two like atoms of a non-metal or metalloid to those atoms.", "The remaining notes are on the crystal's structure and ground state.", "The gap in r²SCAN is typically 20 to 30% too narrow, by our tests."], "values": {"mean_charges_e": {"Mg": 1.66, "Se": -1.64, "S": -1.69}, "mean_basin_volumes_Å3": {"Mg": 6.6, "Se": 44.5, "S": 40.0}}, "structure": {"cell": {"a": 5.806, "c": 11.587}, "sites": [["Mg", "8d", 0.266, 0.25, 0.125], ["Se", "4a", 0, 0, 0], ["S", "4b", 0, 0, 0.5]], "relaxed_in": "r²SCAN", "starting_structure": "a calculated one from the Alexandria database"}, "ground_state": {"method": "r²SCAN", "program": "our DFT code", "energy_above_hull_meV_per_atom": 22, "magnetic_order": "none"}, "run_times": {"this_property": ["Our DFT code, r²SCAN single point with Bader charges (8 atoms, 200 k-points): 11 s on 4 vCPUs (AMD EPYC)."]}}